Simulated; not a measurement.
{"formula": "K3Sm2HoTe6", "space_group": "C2/m", "property": "relaxed structure and formation energy", "method": {"name": "r²SCAN+rVV10", "program": "our DFT code"}, "notes": ["A learned potential took the relaxation's first steps, and DFT finished it. No distortion of lower symmetry was looked for, except any that an order of spins or orbitals brings, so the crystal may be unstable against one.", "The values with spin–orbit coupling rest on a further run, with no atom moved. All the others leave it out. In our tests on six compounds, our DFT code and VASP differed by 0.01 eV per atom on average in the coupling's effect on the formation energy.", "The hull is built from a list of measured and predicted phases of these elements, in the same method. Most of those were relaxed by a learned potential and then loosely by DFT, which in a few left the potential's cell as it was.", "A label such as K1 counts that element's sites, in the structure's order.", "The formation energy is relative to bcc K, rhombohedral Sm, hcp Ho (taken without spin, though weak 5d moments would lower that metal by about 20 meV per atom in r²SCAN with 4f frozen) and trigonal Te.", "Our list of phases has no other structure of this formula, so none was compared.", "Sm and Ho are calculated as trivalent, with their 4f electrons held in the core, so those moments and levels are left out. Their PAW files are pslibrary's, regenerated with an added f projector that was set by agreement with VASP.", "Holding 4f in the core leaves false steps in formation energy from one lanthanide to the next. The energy above the hull mostly cancels these steps. A frozen 4f shell overstates the lanthanides' contraction. In our r²SCAN tests against measured cells, insulators' volumes were typically 2% too large with Pr or Nd and 1 to 2% too small with Dy to Tm, against 0.5% too large with Y, La or Lu. Sm's empty 4f level may really lie below the conduction band, and narrow the gap.", "The gap in r²SCAN+rVV10 is typically 20 to 30% too narrow, by our tests.", "With spin–orbit coupling a gap in r²SCAN+rVV10 is usually too narrow, so it needn't be nearer the real one than the gap without.", "Its values with spin–orbit coupling are our DFT code's without it, plus the changes that VASP finds in r²SCAN, since our DFT code can't add it with our PAW files that hold 4f electrons in the core."], "structure": {"cell": {"a": 7.792, "b": 13.497, "c": 8.511, "beta": 107.78}, "sites": [["K", "2a", 0, 0, 0], ["K", "4g", 0, 0.3314, 0], ["Sm", "4h", 0, 0.1664, 0.5], ["Ho", "2d", 0, 0.5, 0.5], ["Te", "4i", 0.244, 0, 0.7144], ["Te", "8j", 0.235, 0.3361, 0.7137]], "relaxed_in": "r²SCAN+rVV10", "before_relaxation": {"source": "a calculated one from the Alexandria database", "space_group": "C2/m", "cell": {"a": 7.865, "b": 13.625, "c": 8.656, "beta": 107.63}, "sites": [["K", "2a", 0, 0, 0], ["K", "4g", 0, 0.3316, 0], ["Sm", "4h", 0, 0.1664, 0.5], ["Ho", "2d", 0, 0.5, 0.5], ["Te", "4i", 0.2428, 0, 0.7112], ["Te", "8j", 0.234, 0.3361, 0.7106]]}}, "values": {"formation_energy_eV_per_atom": -1.663, "energy_above_hull_meV_per_atom": 1, "band_gap_eV": 1.52, "gap_is_direct": false, "least_direct_gap_eV": 2.12, "density_g_per_cm3": 5.25, "volume_Å3_per_atom": 35.51, "magnetic_order_without_4f_moments": "none", "formation_energy_with_spin_orbit_eV_per_atom": -1.649, "band_gap_with_spin_orbit_eV": 1.22, "least_direct_gap_with_spin_orbit_eV": 1.99, "dimensions_of_bonding": 3, "is_polar": false, "nearest_neighbours_Å": {"Ho–Te": 3.09, "Sm–Te": 3.14, "K–Te": 3.47}, "neighbours": {"K1": "6 Te (4 at 3.47 and 2 at 3.51 Å) [KTe₆ octahedron, angles 79 to 101°]", "K2": "6 Te (2 at 3.47, 2 at 3.48 and 2 at 3.50 Å) [KTe₆ octahedron, angles 79 to 100°]", "Sm": "6 Te at 3.14 Å [SmTe₆ octahedron, angles 86 to 93°]", "Ho": "6 Te at 3.09 Å [HoTe₆ octahedron]", "Te1": "1 Ho at 3.09 Å, 2 Sm at 3.14 Å and 3 K (2 at 3.48 and 1 at 3.51 Å)", "Te2": "1 Ho at 3.09 Å, 2 Sm at 3.14 Å and 3 K (2 at 3.47 and 1 at 3.50 Å)"}, "lowest_mixture_of_other_formulas": [{"formula": "KSmTe2", "space_group": "R-3m", "share_of_atoms": 0.667, "formation_energy_eV_per_atom": -1.673, "structure_is_from": "the Materials Project"}, {"formula": "KHoTe2", "space_group": "R-3m", "share_of_atoms": 0.333, "formation_energy_eV_per_atom": -1.648, "structure_is_by_analogy": true}], "energy_above_that_mixture_meV_per_atom": 1}, "notes_on_the_results": {"notes": ["Through its 6 Te, Sm shares edges with 3 Sm and 3 Ho. Through its 6 Te, Ho shares edges with 6 Sm. That count leaves out K.", "No moments survive from a start with parallel spins.", "The band gap is indirect, from Γ to the zone-boundary point k = (0, 1, 0). The least direct gap lies at a point near k = (0, 0.84, 0). Here k is in the reciprocal axes of the conventional cell.", "In VASP's r²SCAN, the gap with spin–orbit coupling is 1.25 eV, against 1.55 eV without it. Its band edges weren't searched for again with spin–orbit coupling, so its gap with that may be too wide."], "on_the_method": {"known_error": "On compounds with a large volume per atom in our tests, it missed measured formation enthalpies by 0.06 eV per atom and volumes by 1.7% on average. Its competing phases and elements may have used any of our builds. Put on one zero, their energies agreed within 0.13 meV per atom in nine of ten, but about one magnetic run in fifty ended in another state."}}, "run_times": {"relaxation_and_ground_state": ["The learned potential PET-OMat, first guess at the structure, which DFT may not use (12 atoms): 10 s on 4 vCPUs (Intel Xeon).", "Our DFT code, r²SCAN+rVV10 single point (12 atoms, 3×3×3 k-mesh, spin-polarised): 41 s on 4 vCPUs (Intel Xeon).", "Our DFT code, r²SCAN+rVV10 relaxation, 2 runs (12 atoms): 16 s (3×3×3 k-mesh, 6 steps) and 18 s (100 k-points, 2 steps) on 16 vCPUs (Intel Xeon).", "Our DFT code, r²SCAN+rVV10 single point with band energies, 3 runs (12 atoms, 3×3×3 k-mesh): from 10 s (bands at 31 k-points) to 18 s (bands at 81 k-points) on 16 vCPUs (Intel Xeon), summing to 39 s."]}}